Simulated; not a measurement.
{"material": "amorphous Mg₀.₈P₀.₂O₁.₃ on InAs", "family": "amorphous insulators on silicon, germanium and other cubic channels", "design": {"channel": "InAs", "host": "Mg", "guest": "P", "share": 0.2, "nitrogen": 0}, "what": "one periodic stack of amorphous Mg₀.₈P₀.₂O₁.₃ and InAs(001), with two interfaces", "formula": "In48Mg64As40O116P16", "method": "A stack is periodic, with two abrupt interfaces on InAs(001), and has no native oxide, interlayer, hydrogen or fixed charge. Both of the channel's faces end in In. The insulator has just enough extra anions to take the electrons of the faces' cut bonds. The insulator was melted and quenched between the faces by the learned potential PET-MAD, with every mass set to 25 u, under restraints that keep the channel whole, its back bonds free of anions, the anions apart and the film unpolarised. Then r²SCAN relaxed it for up to about eight steps at one k-point, with the channel's inner planes held, and lined up the two sides by the potentials at their atoms. The insulator's edges are medians over 6 cells of the glass alone, which PET-MAD quenched and r²SCAN relaxed. They are from PBE0 with 1/ε∞ of exact exchange, in one snapshot of PET-MAD's zero-point and 300 K vibrations. The channel's edges are HSE06's at r²SCAN's lattice, with the valence edge raised as spin–orbit coupling raises r²SCAN's. The code is our DFT code, but for the channel's lattice and spin–orbit shift and the glass's ε∞, which are VASP's.", "check_against_measurements": {"summary": "This method failed its check, against internal photoemission from one group on 12 channels and photoemission from seven groups on silicon. Between channels, a change in the insulator's conduction edge over the channel's valence edge was 0.68 eV off (root mean square), where 0.5 was allowed and predicting no change gives 0.70. A change of insulator was 0.69 eV off for electrons, against 0.64, and 0.87 for holes, against 0.92. Without silica, both were about twice as far off as predicting no change. Against internal photoemission, the conduction edges of insulators other than silica lay 0.5 eV too low on silicon, on average, and 0.5 eV too high on germanium. Barriers for holes were 0.7 eV too high on average, and Al₂O₃'s and HfO₂'s on silicon 0.9 to 2.3 eV too high. Nine of the alloy channels weren't compared, SiGe among them. The channel's gap, which the barrier for electrons subtracts, is unchecked, as are the density, the permittivity and the bonds.", "properties": {}}, "caveats": ["The potential feels no long-range field, and it sets where the ions near the interface end up, and so the interface's dipole. Melting eight pairs again in r²SCAN moved their mean barriers by up to 0.7 eV, and the standard errors leave that out.", "A stack has a gap if r²SCAN gives it over 0.3 eV at its one k-point. The others are averaged in, and the mean is unsound if they are the majority.", "By our own rule, a cell is partly crystallised if its cations' strongest Bragg peak is over half a perfect crystal's. Glassy ones have 0.15 to 0.4 of it, and some lie between.", "The hybrid's gaps of these glasses can miss those of real films by about 2 eV either way. Silica's is 9.9 eV against a measured 8.9 (Afanas'ev and Stesmans, 2000)."], "this_stack": {"electron_barrier_ev": 3.622, "hole_barrier_ev": 3.015, "r2scan_gap_at_one_k_point_ev": 1.336}, "mean_of_all_stacks": {"electron_barrier_ev": 3.631, "hole_barrier_ev": 3.005, "percent_with_a_gap": 100.0}, "partly_crystallised": false, "strongest_bragg_peak_of_the_cations": 0.114, "mean_atom_of_the_channel_faces": {"bonds_to_insulator_anions": 2.062, "bonds_to_insulator_cations": 0.312, "bonds_along_the_face": 0.0, "share_with_under_four_bonds": 0.0}, "largest_force_left_ev_angstrom": 0.142, "quench_ps": 14.1, "structure_from_learned_potential": {"lattice_angstrom": [[12.219, 0.0, 0.0], [0.0, 12.219, 0.0], [0.0, 0.0, 34.029]], "sites_fractional": [["In", 0.9668, 0.9939, 0.4449], ["In", 0.2798, 0.2651, 0.4508], ["In", 0.0007, 0.4802, 0.4541], ["In", 0.2731, 0.7832, 0.4504], ["In", 0.5055, 0.9815, 0.4401], ["In", 0.7654, 0.2881, 0.4497], ["In", 0.4712, 0.4957, 0.4535], ["In", 0.7909, 0.7712, 0.4523], ["As", 0.1293, 0.3676, 0.4063], ["As", 0.3823, 0.1273, 0.4042], ["As", 0.1181, 0.8772, 0.4062], ["As", 0.3672, 0.6302, 0.4063], ["As", 0.6164, 0.3868, 0.4062], ["As", 0.8627, 0.1385, 0.4033], ["As", 0.641, 0.8589, 0.4021], ["As", 0.8846, 0.6182, 0.4087], ["In", 0.0012, 0.2505, 0.3592], ["In", 0.2469, 0.0015, 0.3603], ["In", 0.0019, 0.7485, 0.3597], ["In", 0.2476, 0.4995, 0.3603], ["In", 0.5057, 0.2537, 0.3589], ["In", 0.7493, 0.0007, 0.3587], ["In", 0.4995, 0.7461, 0.3596], ["In", 0.7493, 0.5032, 0.3604], ["As", 0.125, 0.125, 0.3142], ["As", 0.375, 0.375, 0.3142], ["As", 0.125, 0.625, 0.3142], ["As", 0.375, 0.875, 0.3142], ["As", 0.625, 0.125, 0.3142], ["As", 0.875, 0.375, 0.3142], ["As", 0.625, 0.625, 0.3142], ["As", 0.875, 0.875, 0.3142], ["In", 0.0, 0.0, 0.2693], ["In", 0.25, 0.25, 0.2693], ["In", 0.0, 0.5, 0.2693], ["In", 0.25, 0.75, 0.2693], ["In", 0.5, 0.0, 0.2693], ["In", 0.75, 0.25, 0.2693], ["In", 0.5, 0.5, 0.2693], ["In", 0.75, 0.75, 0.2693], ["As", 0.125, 0.375, 0.2244], ["As", 0.375, 0.125, 0.2244], ["As", 0.125, 0.875, 0.2244], ["As", 0.375, 0.625, 0.2244], ["As", 0.625, 0.375, 0.2244], ["As", 0.875, 0.125, 0.2244], ["As", 0.625, 0.875, 0.2244], ["As", 0.875, 0.625, 0.2244], ["In", 0.0, 0.25, 0.1795], ["In", 0.25, 0.0, 0.1795], ["In", 0.0, 0.75, 0.1795], ["In", 0.25, 0.5, 0.1795], ["In", 0.5, 0.25, 0.1795], ["In", 0.75, 0.0, 0.1795], ["In", 0.5, 0.75, 0.1795], ["In", 0.75, 0.5, 0.1795], ["As", 0.125, 0.125, 0.1346], ["As", 0.375, 0.375, 0.1346], ["As", 0.125, 0.625, 0.1346], ["As", 0.375, 0.875, 0.1346], ["As", 0.625, 0.125, 0.1346], ["As", 0.875, 0.375, 0.1346], ["As", 0.625, 0.625, 0.1346], ["As", 0.875, 0.875, 0.1346], ["In", 0.0006, 0.003, 0.0881], ["In", 0.2607, 0.2419, 0.0919], ["In", 0.0004, 0.4981, 0.092], ["In", 0.2537, 0.7521, 0.0863], ["In", 0.5027, 0.9983, 0.0904], ["In", 0.7486, 0.2563, 0.0903], ["In", 0.4965, 0.5043, 0.0893], ["In", 0.7534, 0.7502, 0.0905], ["As", 0.1291, 0.3662, 0.0523], ["As", 0.3976, 0.1392, 0.0444], ["As", 0.1411, 0.8981, 0.0402], ["As", 0.3679, 0.6121, 0.0409], ["As", 0.6397, 0.3965, 0.0436], ["As", 0.8868, 0.1488, 0.0462], ["As", 0.635, 0.8826, 0.0452], ["As", 0.8894, 0.6316, 0.0469], ["In", 0.032, 0.2581, 0.9946], ["In", 0.282, 0.0255, 0.9945], ["In", 0.0298, 0.7452, 0.0036], ["In", 0.1995, 0.4881, 0.996], ["In", 0.5351, 0.2591, 0.9995], ["In", 0.7438, 0.0437, 0.0069], ["In", 0.5228, 0.7269, 0.0086], ["In", 0.7571, 0.5314, 0.9977], ["O", 0.1403, 0.2377, 0.8897], ["O", 0.2668, 0.5754, 0.7303], ["O", 0.4955, 0.3266, 0.9448], ["O", 0.8368, 0.9218, 0.4739], ["O", 0.5473, 0.3926, 0.8089], ["O", 0.8446, 0.0945, 0.808], ["Mg", 0.2555, 0.2683, 0.6534], ["O", 0.6535, 0.2636, 0.5007], ["Mg", 0.4945, 0.5656, 0.6693], ["Mg", 0.6879, 0.9806, 0.7152], ["O", 0.237, 0.3662, 0.7946], ["O", 0.748, 0.1497, 0.8973], ["O", 0.0568, 0.667, 0.9022], ["Mg", 0.4833, 0.36, 0.7012], ["O", 0.6572, 0.9503, 0.8577], ["Mg", 0.2309, 0.4553, 0.5176], ["Mg", 0.2213, 0.6499, 0.6134], ["O", 0.9875, 0.1806, 0.5692], ["O", 0.4681, 0.7971, 0.8279], ["O", 0.4098, 0.9495, 0.5644], ["O", 0.0021, 0.9997, 0.606], ["O", 0.9849, 0.1802, 0.6421], ["O", 0.3494, 0.016, 0.6497], ["O", 0.9501, 0.8672, 0.8582], ["Mg", 0.7243, 0.0927, 0.8431], ["Mg", 0.7711, 0.8184, 0.9566], ["O", 0.315, 0.5598, 0.5519], ["O", 0.3593, 0.8363, 0.7674], ["O", 0.0017, 0.2265, 0.7423], ["Mg", 0.0163, 0.6369, 0.772], ["Mg", 0.1331, 0.087, 0.9219], ["O", 0.8319, 0.7116, 0.5104], ["O", 0.7146, 0.5246, 0.557], ["P", 0.9514, 0.1152, 0.6063], ["Mg", 0.6669, 0.0437, 0.9269], ["Mg", 0.6062, 0.4109, 0.535], ["O", 0.5797, 0.9279, 0.9468], ["Mg", 0.1783, 0.3813, 0.9138], ["O", 0.2831, 0.4879, 0.9414], ["O", 0.2159, 0.9232, 0.6973], ["O", 0.6281, 0.814, 0.5249], ["Mg", 0.6384, 0.6514, 0.5285], ["O", 0.3402, 0.4027, 0.4786], ["O", 0.6088, 0.2778, 0.7253], ["Mg", 0.5077, 0.1037, 0.7808], ["P", 0.6786, 0.1981, 0.7005], ["Mg", 0.8657, 0.4686, 0.7508], ["Mg", 0.9579, 0.0112, 0.8311], ["O", 0.3419, 0.5829, 0.8114], ["Mg", 0.4727, 0.1301, 0.6561], ["O", 0.466, 0.808, 0.628], ["O", 0.4782, 0.4472, 0.5732], ["Mg", 0.0575, 0.2186, 0.6891], ["Mg", 0.8805, 0.6382, 0.9212], ["O", 0.0467, 0.0817, 0.4894], ["O", 0.901, 0.3531, 0.4791], ["P", 0.2806, 0.0303, 0.688], ["P", 0.3046, 0.2749, 0.7734], ["O", 0.2164, 0.2023, 0.7558], ["Mg", 0.4113, 0.125, 0.5721], ["O", 0.7279, 0.2557, 0.6647], ["Mg", 0.0172, 0.8361, 0.9106], ["Mg", 0.462, 0.9119, 0.7298], ["P", 0.0443, 0.5845, 0.8674], ["O", 0.2751, 0.1287, 0.9468], ["O", 0.9279, 0.5394, 0.8729], ["Mg", 0.6163, 0.8706, 0.8068], ["O", 0.4135, 0.8694, 0.4683], ["O", 0.4861, 0.1622, 0.5221], ["O", 0.8114, 0.9136, 0.6824], ["O", 0.8948, 0.4215, 0.5612], ["Mg", 0.3387, 0.8974, 0.6116], ["Mg", 0.9897, 0.6567, 0.6206], ["P", 0.4205, 0.5608, 0.5767], ["O", 0.9434, 0.2987, 0.885], ["O", 0.7449, 0.4963, 0.7142], ["O", 0.0066, 0.8669, 0.7039], ["Mg", 0.4081, 0.6611, 0.8571], ["O", 0.1979, 0.8252, 0.6104], ["O", 0.0991, 0.6132, 0.5801], ["O", 0.7871, 0.352, 0.7787], ["O", 0.5017, 0.1622, 0.8894], ["P", 0.7834, 0.4451, 0.5815], ["O", 0.1163, 0.6518, 0.6597], ["O", 0.1715, 0.0345, 0.5466], ["O", 0.644, 0.1503, 0.9725], ["O", 0.672, 0.5731, 0.8036], ["O", 0.6047, 0.1014, 0.6863], ["Mg", 0.122, 0.8167, 0.6623], ["Mg", 0.0877, 0.1377, 0.7797], ["O", 0.5661, 0.8808, 0.6873], ["O", 0.7527, 0.7367, 0.9067], ["O", 0.8539, 0.6285, 0.7786], ["Mg", 0.5053, 0.0189, 0.8653], ["O", 0.3804, 0.2064, 0.7998], ["O", 0.8126, 0.504, 0.942], ["O", 0.666, 0.6721, 0.9789], ["O", 0.2008, 0.1247, 0.6817], ["O", 0.0889, 0.3865, 0.961], ["P", 0.902, 0.8259, 0.6835], ["O", 0.3701, 0.0443, 0.7198], ["P", 0.3756, 0.8709, 0.8109], ["Mg", 0.0959, 0.9085, 0.5732], ["Mg", 0.0322, 0.4969, 0.5528], ["O", 0.0444, 0.2295, 0.8238], ["O", 0.3542, 0.3579, 0.8778], ["O", 0.6794, 0.722, 0.7527], ["O", 0.8289, 0.8743, 0.5593], ["O", 0.8642, 0.7167, 0.6992], ["Mg", 0.3329, 0.9104, 0.5158], ["O", 0.2959, 0.7054, 0.8925], ["Mg", 0.1052, 0.3565, 0.7477], ["O", 0.5077, 0.5095, 0.725], ["O", 0.2363, 0.7829, 0.5097], ["O", 0.0588, 0.6473, 0.8292], ["P", 0.5762, 0.8097, 0.6499], ["O", 0.6017, 0.1705, 0.8196], ["Mg", 0.6329, 0.4451, 0.7572], ["O", 0.0082, 0.8007, 0.5388], ["Mg", 0.381, 0.224, 0.9184], ["Mg", 0.787, 0.8382, 0.8649], ["O", 0.6906, 0.3746, 0.8738], ["O", 0.7999, 0.9787, 0.9517], ["O", 0.2909, 0.2226, 0.5965], ["O", 0.2657, 0.857, 0.8322], ["O", 0.2397, 0.002, 0.4782], ["Mg", 0.7253, 0.941, 0.518], ["O", 0.6035, 0.6916, 0.6643], ["O", 0.4192, 0.9887, 0.8157], ["O", 0.4188, 0.9182, 0.9021], ["Mg", 0.4736, 0.273, 0.8407], ["Mg", 0.1121, 0.8984, 0.7447], ["O", 0.1471, 0.3573, 0.6875], ["O", 0.1441, 0.9268, 0.9139], ["Mg", 0.2097, 0.6307, 0.9284], ["Mg", 0.8852, 0.1076, 0.9243], ["Mg", 0.6151, 0.6634, 0.9217], ["Mg", 0.6275, 0.2582, 0.9099], ["Mg", 0.1438, 0.5291, 0.6985], ["O", 0.8256, 0.0902, 0.6071], ["O", 0.5789, 0.528, 0.4965], ["O", 0.1206, 0.7584, 0.7699], ["O", 0.5584, 0.4292, 0.653], ["O", 0.6223, 0.0655, 0.4771], ["Mg", 0.1256, 0.6887, 0.5286], ["O", 0.9278, 0.7703, 0.9548], ["P", 0.0296, 0.2233, 0.8679], ["Mg", 0.2694, 0.8577, 0.8922], ["Mg", 0.7126, 0.4185, 0.665], ["O", 0.4991, 0.6546, 0.5653], ["Mg", 0.1655, 0.2244, 0.5633], ["P", 0.6058, 0.1471, 0.5117], ["O", 0.5842, 0.9667, 0.7613], ["P", 0.1665, 0.0729, 0.503], ["O", 0.533, 0.1794, 0.606], ["O", 0.2142, 0.1919, 0.5044], ["O", 0.7621, 0.136, 0.726], ["Mg", 0.3819, 0.5003, 0.7597], ["Mg", 0.4786, 0.3319, 0.6175], ["O", 0.6783, 0.0954, 0.5443], ["O", 0.135, 0.4956, 0.8717], ["Mg", 0.0899, 0.8273, 0.8216], ["O", 0.3797, 0.5809, 0.6203], ["Mg", 0.8563, 0.2069, 0.7673], ["Mg", 0.5295, 0.8298, 0.5684], ["P", 0.4676, 0.8765, 0.9413], ["O", 0.9966, 0.1012, 0.8787], ["O", 0.5191, 0.5699, 0.8883], ["Mg", 0.2741, 0.458, 0.8393], ["Mg", 0.4266, 0.4566, 0.9178], ["O", 0.8816, 0.6812, 0.5792], ["Mg", 0.6858, 0.3083, 0.8188], ["O", 0.0126, 0.1316, 0.9577], ["O", 0.6598, 0.855, 0.6205], ["P", 0.7379, 0.6708, 0.788], ["O", 0.0924, 0.5503, 0.5], ["Mg", 0.9609, 0.2978, 0.53], ["Mg", 0.8369, 0.413, 0.8944], ["Mg", 0.603, 0.4936, 0.8479], ["O", 0.4867, 0.7514, 0.9425], ["O", 0.406, 0.2696, 0.6653], ["O", 0.9401, 0.81, 0.6399], ["O", 0.147, 0.6439, 0.9808], ["O", 0.1114, 0.3626, 0.5419], ["O", 0.3731, 0.3376, 0.7438], ["Mg", 0.692, 0.1833, 0.5988], ["O", 0.0256, 0.4974, 0.7442], ["O", 0.3878, 0.8978, 0.9754], ["Mg", 0.8201, 0.9202, 0.6154], ["O", 0.075, 0.9809, 0.7921], ["Mg", 0.7203, 0.6491, 0.7038], ["Mg", 0.2626, 0.6833, 0.7708], ["O", 0.7138, 0.3372, 0.5794], ["O", 0.7379, 0.7652, 0.8182], ["P", 0.8863, 0.7662, 0.5469], ["O", 0.8053, 0.4813, 0.6236]]}, "structure_after_r2scan": {"lattice_angstrom": [[12.219, 0.0, 0.0], [0.0, 12.219, 0.0], [0.0, 0.0, 34.029]], "sites_fractional": [["In", 0.9523, 0.9808, 0.4444], ["In", 0.269, 0.2524, 0.4504], ["In", 0.9861, 0.4712, 0.4516], ["In", 0.2566, 0.7709, 0.449], ["In", 0.4904, 0.9669, 0.4403], ["In", 0.7496, 0.2793, 0.4482], ["In", 0.4572, 0.4856, 0.4521], ["In", 0.7666, 0.7602, 0.4537], ["As", 0.1218, 0.3596, 0.4059], ["As", 0.3762, 0.1193, 0.4041], ["As", 0.1071, 0.8715, 0.405], ["As", 0.3578, 0.6232, 0.4052], ["As", 0.6072, 0.3833, 0.4047], ["As", 0.8535, 0.1311, 0.4034], ["As", 0.6296, 0.852, 0.4012], ["As", 0.8728, 0.6154, 0.4087], ["In", 0.994, 0.2432, 0.3595], ["In", 0.2407, 0.9961, 0.3606], ["In", 0.9938, 0.7414, 0.3595], ["In", 0.2402, 0.4919, 0.36], ["In", 0.4994, 0.247, 0.359], ["In", 0.7423, 0.9943, 0.3588], ["In", 0.4915, 0.7387, 0.359], ["In", 0.7447, 0.4986, 0.3602], ["As", 0.125, 0.125, 0.3142], ["As", 0.375, 0.375, 0.3142], ["As", 0.125, 0.625, 0.3142], ["As", 0.375, 0.875, 0.3142], ["As", 0.625, 0.125, 0.3142], ["As", 0.875, 0.375, 0.3142], ["As", 0.625, 0.625, 0.3142], ["As", 0.875, 0.875, 0.3142], ["In", 0.0, 0.0, 0.2693], ["In", 0.25, 0.25, 0.2693], ["In", 0.0, 0.5, 0.2693], ["In", 0.25, 0.75, 0.2693], ["In", 0.5, 0.0, 0.2693], ["In", 0.75, 0.25, 0.2693], ["In", 0.5, 0.5, 0.2693], ["In", 0.75, 0.75, 0.2693], ["As", 0.125, 0.375, 0.2244], ["As", 0.375, 0.125, 0.2244], ["As", 0.125, 0.875, 0.2244], ["As", 0.375, 0.625, 0.2244], ["As", 0.625, 0.375, 0.2244], ["As", 0.875, 0.125, 0.2244], ["As", 0.625, 0.875, 0.2244], ["As", 0.875, 0.625, 0.2244], ["In", 0.0, 0.25, 0.1795], ["In", 0.25, 0.0, 0.1795], ["In", 0.0, 0.75, 0.1795], ["In", 0.25, 0.5, 0.1795], ["In", 0.5, 0.25, 0.1795], ["In", 0.75, 0.0, 0.1795], ["In", 0.5, 0.75, 0.1795], ["In", 0.75, 0.5, 0.1795], ["As", 0.125, 0.125, 0.1346], ["As", 0.375, 0.375, 0.1346], ["As", 0.125, 0.625, 0.1346], ["As", 0.375, 0.875, 0.1346], ["As", 0.625, 0.125, 0.1346], ["As", 0.875, 0.375, 0.1346], ["As", 0.625, 0.625, 0.1346], ["As", 0.875, 0.875, 0.1346], ["In", 0.0023, 0.0007, 0.0875], ["In", 0.2596, 0.2428, 0.0913], ["In", 0.0008, 0.4972, 0.091], ["In", 0.2529, 0.7508, 0.0856], ["In", 0.5018, 0.9985, 0.0896], ["In", 0.748, 0.256, 0.0897], ["In", 0.4946, 0.5047, 0.0885], ["In", 0.7531, 0.749, 0.0899], ["As", 0.1213, 0.3577, 0.0506], ["As", 0.3905, 0.135, 0.0434], ["As", 0.1352, 0.8897, 0.0378], ["As", 0.3604, 0.6063, 0.0398], ["As", 0.6336, 0.3911, 0.0425], ["As", 0.8845, 0.1447, 0.0456], ["As", 0.6295, 0.8754, 0.0445], ["As", 0.883, 0.6253, 0.0453], ["In", 0.0211, 0.2481, 0.9924], ["In", 0.2761, 0.0167, 0.9938], ["In", 0.0192, 0.7372, 0.0002], ["In", 0.1874, 0.4781, 0.9935], ["In", 0.5271, 0.2526, 0.9982], ["In", 0.7422, 0.0326, 0.0077], ["In", 0.5152, 0.7215, 0.0077], ["In", 0.7481, 0.5255, 0.996], ["O", 0.1255, 0.2219, 0.8883], ["O", 0.2505, 0.5628, 0.7266], ["O", 0.4869, 0.3137, 0.9422], ["O", 0.8215, 0.9105, 0.4728], ["O", 0.5335, 0.378, 0.8058], ["O", 0.828, 0.0823, 0.8058], ["Mg", 0.2337, 0.2523, 0.6522], ["O", 0.6358, 0.2493, 0.4979], ["Mg", 0.4699, 0.5448, 0.6647], ["Mg", 0.6653, 0.9564, 0.7105], ["O", 0.2205, 0.3491, 0.7931], ["O", 0.7316, 0.136, 0.8966], ["O", 0.0429, 0.6528, 0.8994], ["Mg", 0.463, 0.3396, 0.6981], ["O", 0.643, 0.9333, 0.8521], ["Mg", 0.2114, 0.4467, 0.5138], ["Mg", 0.1963, 0.633, 0.6105], ["O", 0.9702, 0.1679, 0.5656], ["O", 0.451, 0.7821, 0.825], ["O", 0.3915, 0.9348, 0.5612], ["O", 0.993, 0.9932, 0.6035], ["O", 0.9614, 0.1737, 0.6383], ["O", 0.3159, 0.9998, 0.6439], ["O", 0.9344, 0.8519, 0.8552], ["Mg", 0.7094, 0.0778, 0.8418], ["Mg", 0.7553, 0.8092, 0.9527], ["O", 0.2914, 0.5504, 0.549], ["O", 0.3408, 0.8228, 0.7652], ["O", 0.9818, 0.2108, 0.7396], ["Mg", 0.0016, 0.6194, 0.7696], ["Mg", 0.1208, 0.0719, 0.9208], ["O", 0.8131, 0.6955, 0.5099], ["O", 0.6951, 0.5086, 0.5558], ["P", 0.934, 0.1034, 0.603], ["Mg", 0.652, 0.0379, 0.9301], ["Mg", 0.5853, 0.3962, 0.5338], ["O", 0.5786, 0.9038, 0.9409], ["Mg", 0.1629, 0.367, 0.9118], ["O", 0.2702, 0.4737, 0.9389], ["O", 0.181, 0.908, 0.6923], ["O", 0.6117, 0.7984, 0.5202], ["Mg", 0.6229, 0.635, 0.5274], ["O", 0.3256, 0.3932, 0.4767], ["O", 0.5864, 0.2524, 0.7216], ["Mg", 0.497, 0.0904, 0.7784], ["P", 0.6561, 0.1745, 0.6961], ["Mg", 0.8478, 0.4514, 0.7455], ["Mg", 0.941, 0.997, 0.8285], ["O", 0.3259, 0.5676, 0.8079], ["Mg", 0.4474, 0.1073, 0.6535], ["O", 0.4384, 0.7891, 0.6243], ["O", 0.4522, 0.4314, 0.5693], ["Mg", 0.0334, 0.2056, 0.6858], ["Mg", 0.8666, 0.6258, 0.9186], ["O", 0.0312, 0.0717, 0.4884], ["O", 0.8879, 0.3422, 0.4758], ["P", 0.2502, 0.0124, 0.6829], ["P", 0.2873, 0.2596, 0.7708], ["O", 0.1988, 0.1876, 0.7532], ["Mg", 0.3928, 0.1076, 0.5688], ["O", 0.7023, 0.2337, 0.66], ["Mg", 0.0028, 0.8232, 0.9076], ["Mg", 0.4391, 0.8972, 0.7263], ["P", 0.0301, 0.5691, 0.865], ["O", 0.2633, 0.1167, 0.9454], ["O", 0.9141, 0.5238, 0.8708], ["Mg", 0.5979, 0.8564, 0.8027], ["O", 0.3946, 0.8576, 0.4682], ["O", 0.4677, 0.1487, 0.5187], ["O", 0.7859, 0.8888, 0.677], ["O", 0.8747, 0.405, 0.5579], ["Mg", 0.3153, 0.8788, 0.607], ["Mg", 0.9607, 0.637, 0.6205], ["P", 0.3976, 0.5461, 0.5735], ["O", 0.9289, 0.2823, 0.8827], ["O", 0.7246, 0.4744, 0.7093], ["O", 0.9716, 0.8337, 0.7056], ["Mg", 0.393, 0.6462, 0.8534], ["O", 0.1757, 0.8056, 0.606], ["O", 0.0708, 0.5982, 0.5784], ["O", 0.7683, 0.3352, 0.7737], ["O", 0.4894, 0.1458, 0.8878], ["P", 0.7646, 0.4271, 0.5792], ["O", 0.0937, 0.6345, 0.6573], ["O", 0.163, 0.0117, 0.5423], ["O", 0.6327, 0.1352, 0.9758], ["O", 0.6571, 0.5599, 0.7982], ["O", 0.5835, 0.0773, 0.6817], ["Mg", 0.0965, 0.799, 0.6576], ["Mg", 0.0695, 0.1219, 0.7766], ["O", 0.5406, 0.8587, 0.6835], ["O", 0.7385, 0.7224, 0.9031], ["O", 0.839, 0.6144, 0.7723], ["Mg", 0.4941, 0.002, 0.8635], ["O", 0.3663, 0.1911, 0.796], ["O", 0.7983, 0.4923, 0.94], ["O", 0.6554, 0.6644, 0.9766], ["O", 0.173, 0.1096, 0.6782], ["O", 0.0748, 0.3771, 0.9591], ["P", 0.8785, 0.8027, 0.678], ["O", 0.3423, 0.0225, 0.7137], ["P", 0.359, 0.8578, 0.8085], ["Mg", 0.0752, 0.8948, 0.5707], ["Mg", 0.0109, 0.4825, 0.5495], ["O", 0.0319, 0.2113, 0.8221], ["O", 0.3425, 0.343, 0.8751], ["O", 0.6666, 0.7053, 0.7455], ["O", 0.8059, 0.8631, 0.5572], ["O", 0.838, 0.6863, 0.6836], ["Mg", 0.3066, 0.9025, 0.5139], ["O", 0.283, 0.6915, 0.8893], ["Mg", 0.0874, 0.3393, 0.7451], ["O", 0.4908, 0.4907, 0.7208], ["O", 0.2116, 0.7737, 0.5072], ["O", 0.0436, 0.6296, 0.8264], ["P", 0.5488, 0.7896, 0.6456], ["O", 0.5878, 0.1569, 0.8178], ["Mg", 0.616, 0.4277, 0.7534], ["O", 0.9849, 0.7868, 0.5383], ["Mg", 0.3701, 0.21, 0.9167], ["Mg", 0.7705, 0.8202, 0.8598], ["O", 0.6785, 0.3631, 0.8702], ["O", 0.7892, 0.9703, 0.9517], ["O", 0.2777, 0.2185, 0.5938], ["O", 0.2496, 0.8465, 0.8304], ["O", 0.2228, 0.9954, 0.4728], ["Mg", 0.7061, 0.9315, 0.5158], ["O", 0.5774, 0.671, 0.6587], ["O", 0.4058, 0.9744, 0.8135], ["O", 0.407, 0.9044, 0.9014], ["Mg", 0.4577, 0.2588, 0.8373], ["Mg", 0.0849, 0.8797, 0.7413], ["O", 0.1268, 0.3421, 0.6851], ["O", 0.1317, 0.9116, 0.9122], ["Mg", 0.1972, 0.6171, 0.9252], ["Mg", 0.8719, 0.095, 0.9228], ["Mg", 0.6005, 0.6506, 0.9195], ["Mg", 0.6128, 0.2482, 0.9053], ["Mg", 0.1249, 0.5136, 0.6959], ["O", 0.8089, 0.0737, 0.6035], ["O", 0.5659, 0.5126, 0.4947], ["O", 0.105, 0.7425, 0.7676], ["O", 0.5321, 0.4069, 0.6485], ["O", 0.6082, 0.0496, 0.4762], ["Mg", 0.1038, 0.6772, 0.5276], ["O", 0.9134, 0.7588, 0.9519], ["P", 0.0155, 0.2063, 0.866], ["Mg", 0.2579, 0.8438, 0.8902], ["Mg", 0.6873, 0.3968, 0.6604], ["O", 0.4782, 0.6385, 0.5622], ["Mg", 0.1505, 0.219, 0.5611], ["P", 0.5885, 0.1339, 0.5099], ["O", 0.5638, 0.9513, 0.757], ["P", 0.1518, 0.0608, 0.5003], ["O", 0.5101, 0.1594, 0.6037], ["O", 0.2003, 0.1791, 0.5037], ["O", 0.7427, 0.1146, 0.7209], ["Mg", 0.3653, 0.4867, 0.7557], ["Mg", 0.4437, 0.3091, 0.6138], ["O", 0.6583, 0.0838, 0.5433], ["O", 0.1213, 0.4808, 0.8696], ["Mg", 0.0759, 0.8137, 0.8188], ["O", 0.3563, 0.5634, 0.6172], ["Mg", 0.8349, 0.1885, 0.7629], ["Mg", 0.5093, 0.8153, 0.5638], ["P", 0.4607, 0.8624, 0.9397], ["O", 0.9816, 0.0845, 0.877], ["O", 0.506, 0.5571, 0.885], ["Mg", 0.2596, 0.4428, 0.8365], ["Mg", 0.4141, 0.4427, 0.9149], ["O", 0.8527, 0.6726, 0.5799], ["Mg", 0.6724, 0.2941, 0.8156], ["O", 0.0002, 0.1199, 0.9561], ["O", 0.6313, 0.8374, 0.616], ["P", 0.7229, 0.6566, 0.7817], ["O", 0.0748, 0.5409, 0.4977], ["Mg", 0.9444, 0.2829, 0.5264], ["Mg", 0.8241, 0.3988, 0.8924], ["Mg", 0.5903, 0.4821, 0.8439], ["O", 0.4701, 0.7365, 0.9423], ["O", 0.3832, 0.2463, 0.6642], ["O", 0.9324, 0.8049, 0.6362], ["O", 0.1357, 0.6339, 0.9778], ["O", 0.0929, 0.3511, 0.5376], ["O", 0.3533, 0.3247, 0.741], ["Mg", 0.6709, 0.1685, 0.5987], ["O", 0.009, 0.4806, 0.7413], ["O", 0.3942, 0.8967, 0.9759], ["Mg", 0.7917, 0.9064, 0.6131], ["O", 0.0553, 0.9651, 0.7887], ["Mg", 0.6955, 0.6257, 0.697], ["Mg", 0.247, 0.6694, 0.7677], ["O", 0.6941, 0.3202, 0.5768], ["O", 0.7228, 0.7521, 0.8116], ["P", 0.8631, 0.7536, 0.5465], ["O", 0.7881, 0.4612, 0.6213]]}, "definitions": "The barrier for holes is the channel's valence edge less the insulator's, and that for electrons is the insulator's conduction edge less the channel's. By our own rule, the glass's valence edge passes over one filled level for every 20 anions, which in oxides usually puts it 0.2 to 0.7 eV under the highest, and with nitrogen can put it further. Its conduction edge passes over up to as many empty levels that are spread over fewer than ten atoms.", "run_times": ["r²SCAN and HSE06 on the channel's crystal in our DFT code (8 atoms): 52 s on 16 vCPUs (AMD EPYC).", "melt, quench and vibrations of the glass with PET-MAD, 6 runs (115 atoms): 2,788 to 2,899 s each on 4 vCPUs (AMD EPYC).", "r²SCAN relaxation of the glass in our DFT code, 6 runs (115 atoms): 151 to 711 s each on 16 vCPUs (AMD EPYC, Intel Xeon).", "levels of the glass in our DFT code, once with HSE06 and twice with dielectric-dependent PBE0, 6 runs (115 atoms): 219 to 520 s each on 16 vCPUs (AMD EPYC, Intel Xeon).", "melt and quench of the insulator on the channel with PET-MAD, 10 runs (284 atoms): 658 to 1,553 s each on 16 vCPUs (AMD EPYC, Intel Xeon).", "r²SCAN relaxation of the stack in our DFT code, 10 runs (284 atoms): 300 to 1,364 s each on 16 vCPUs (AMD EPYC, Intel Xeon)."]}